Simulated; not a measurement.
{"formula": "TaNb8", "space_group": "I4/mmm", "property": "electric field gradients and quadrupole couplings", "method": {"name": "r²SCAN", "program": "dft", "known_error": "In our tests on 74 crystals, 83 quadrupole couplings of various elements lay typically 10% from the measured ones, and within 25% four times in five, though small ones can be far off."}, "notes": ["The gradients are for atoms at rest. Vzz is the tensor's principal value of largest size. A coupling is the size of eQVzz/h, for the isotope's tabulated quadrupole moment Q (Stone, IAEA, INDC(NDS)-0833, 2021). A site's number counts its element's sites in the structure's order.", "Spin–orbit coupling is left out, which can move the gradients at and beside Ta. In our tests it moved some heavy elements' by next to nothing, and Bi's in Bi₂Se₃ by over half."], "caution": "Some of these results are doubtful; see the notes after them.", "structure": {"cell": {"a": 9.916, "c": 3.303}, "sites": [["Ta", "2a", 0, 0, 0], ["Nb", "8h", 0.3329, 0.3329, 0], ["Nb", "8i", 0.3324, 0, 0]], "relaxed_in": "r²SCAN", "starting_structure": "a calculated one from the Open Quantum Materials Database"}, "values": {"sites": {"Ta": {"Vzz_1e21_V_per_m2": -1.92, "asymmetry": 0.0, "isotope": "181Ta", "quadrupole_coupling_size_MHz": 147, "highest_NQR_line_MHz": 31.5}, "Nb1": {"Vzz_1e21_V_per_m2": 0.72, "asymmetry": 0.7, "Vzz_axis": "at right angles to c", "isotope": "93Nb", "quadrupole_coupling_size_MHz": 5.6, "highest_NQR_line_MHz": 0.895}, "Nb2": {"Vzz_1e21_V_per_m2": -0.43, "asymmetry": 0.5, "Vzz_axis": "at right angles to c", "isotope": "93Nb", "quadrupole_coupling_size_MHz": 3.36, "highest_NQR_line_MHz": 0.548}}}, "ground_state": {"method": "r²SCAN", "program": "dft", "energy_above_hull_meV_per_atom": 1, "magnetic_order": "none"}, "notes_on_the_results": {"notes": ["At Nb2, a coarser mesh of k-points changes the gradient by 7%.", "By Löwdin's projections, Nb1's d orbitals hold 4.36 electrons, and dxy + dx²−y² − (dxz + dyz)/2 − dz² is +0.02, with z along the axis of Vzz; Nb2's d orbitals hold 4.34 electrons, and dxy + dx²−y² − (dxz + dyz)/2 − dz² is +0.01, with z along the axis of Vzz. These counts move charge from anions to cations, so they compare only between sites with like neighbours, and to about 0.03 electron. A positive imbalance makes Vzz more positive, but uneven p orbitals, which aren't counted, often outweigh it.", "At Ta, a coarser mesh of k-points may change the gradient by up to a quarter, or by 0.04 × 10²¹ V/m² where it is small."]}, "run_times": {"this_property": ["r²SCAN single point with electric field gradients (9 atoms, 2,592 k-points): 13 s on 16 vCPUs (AMD EPYC).", "r²SCAN single point with electric field gradients (9 atoms, 1,280 k-points): 19 s on 4 vCPUs (AMD EPYC).", "r²SCAN single point (9 atoms, 648 k-points): 14 s on 4 vCPUs (AMD EPYC).", "Together these used 5.7 vCPU-minutes."]}}